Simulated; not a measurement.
{"formula": "Ce2MgGe2", "space_group": "P4/mbm", "property": "magnetic moments under pressure", "method": {"name": "r²SCAN, from cells of slightly less and more volume with the shape and atoms relaxed, at 0 K", "program": "dft", "known_error": "In our tests of r²SCAN on three strongly magnetic metals, the net moment's fall with pressure was within 12% of the measured one in two of them, but three times too small in YFe₂, and in 29 crystals whose d ln m/d ln V was 1 or more, another meta-GGA found no magnetic order in half, and typically differed by a factor of two in the rest."}, "notes": ["The remaining notes are on the crystal's structure and ground state.", "r²SCAN leaves the 4f electron of trivalent Ce at the Fermi level, which can make an insulator a metal. A partly filled 4f shell has several states in r²SCAN, and a calculation can end in one that is up to 0.1 eV per atom above the lowest.", "r²SCAN can give a metal moments that are too large, or that the real one lacks, and can choose the wrong order."], "caution": "Some of these results are doubtful; see the notes after them.", "structure": {"cell": {"a": 7.493, "c": 4.439}, "sites": [["Ce", "4g", 0.1783, 0.6783, 0], ["Mg", "2b", 0, 0, 0.5], ["Ge", "4h", 0.3801, 0.8801, 0.5]], "relaxed_in": "r²SCAN", "starting_structure": "a measured one from the Crystallography Open Database"}, "values": {"log_moment_slope_with_log_volume": null, "hydrostatic_bulk_modulus_GPa": null}, "ground_state": {"method": "r²SCAN", "program": "dft", "energy_above_hull_meV_per_atom": 0, "magnetic_order": "antiferromagnetic", "kind_of_order_is_decided_in_this_method": false}, "notes_on_the_results": {"notes": ["Under pressure the energy jumps in a strained cell, as it does where the electrons end in another state, so no slope is given.", "Its elastic constants didn't settle whether the structure is mechanically stable, and these results are for it with its symmetry kept.", "The remaining notes are on the crystal's structure and ground state.", "The magnetic order is undecided, since the states that were compared may fill their orbitals differently."]}, "run_times": {"this_property": ["r²SCAN relaxation in a fixed cell, with its SCF unconverged, 7 runs (40 atoms, 100 k-points, spin-polarised): 32 to 59 min each on 16 vCPUs (AMD EPYC), summing to 5.0 h.", "r²SCAN relaxation in a fixed cell, 7 runs (40 atoms, 100 k-points, spin-polarised): from 2.3 h (4 steps) to 5.3 h (5 steps) on 32 vCPUs, summing to 22 h.", "Together these used 796 vCPU-hours."]}}